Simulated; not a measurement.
{"formula": "Ag3Zr2F14", "space_group": "P-1", "property": "electric field gradients and quadrupole couplings", "method": {"name": "r²SCAN", "program": "dft", "known_error": "In our tests on 74 crystals, none a known magnet or with a U, 83 quadrupole couplings lay typically 10% from the measured ones, but small ones can be far off, and in four salts with nearly degenerate d orbitals Fe's Mössbauer splittings were mostly 1.6 to 3 times too large."}, "notes": ["The gradients are for atoms at rest. Vzz is the tensor's principal value of largest size. A coupling is the size of eQVzz/h, for the isotope's tabulated quadrupole moment Q (Stone, IAEA, INDC(NDS)-0833, 2021). A site's number counts its element's sites in the structure's order.", "The gradients are those of the magnetic state, whose order, uneven filling of the orbitals or slight distortion can give a site a gradient or an asymmetry that the structure's symmetry forbids. Where it makes a site's atoms differ, the largest is given. An NQR line leaves out the hyperfine field of that order, which would split it.", "The remaining notes are on the crystal's structure and ground state.", "r²SCAN can choose the wrong magnetic order, or give one to a crystal that really has none."], "caution": "The crystal's structure or ground state is in some doubt; see the notes after the results.", "structure": {"cell": {"a": 5.647, "b": 5.703, "c": 9.253, "alpha": 87.9, "beta": 88.64, "gamma": 71.9}, "sites": [["Ag", "1a", 0, 0, 0], ["Ag", "2i", 0.1832, 0.1923, 0.6073], ["Zr", "2i", 0.4051, 0.4061, 0.214], ["F", "1b", 0, 0, 0.5], ["F", "1e", 0.5, 0.5, 0], ["F", "2i", 0.1556, 0.2868, 0.126], ["F", "2i", 0.1576, 0.5098, 0.3904], ["F", "2i", 0.1699, 0.7652, 0.1729], ["F", "2i", 0.3086, 0.8982, 0.8573], ["F", "2i", 0.3588, 0.419, 0.7113], ["F", "2i", 0.4957, 0.8614, 0.618]], "relaxed_in": "r²SCAN", "starting_structure": "a calculated one from the Materials Project"}, "values": {"sites": {"Ag1": {"Vzz_1e21_V_per_m2": -22.9, "asymmetry": 0.19}, "Ag2": {"Vzz_1e21_V_per_m2": -16.3, "asymmetry": 0.54}, "Zr": {"Vzz_1e21_V_per_m2": -4.21, "asymmetry": 0.78, "Vzz_axis": "towards a neighbouring F", "isotope": "91Zr", "quadrupole_coupling_size_MHz": 17.9, "highest_NQR_line_MHz": 4.91}, "F1": {"Vzz_1e21_V_per_m2": 26.6, "asymmetry": 0.04}, "F2": {"Vzz_1e21_V_per_m2": 9.71, "asymmetry": 0.4}, "F3": {"Vzz_1e21_V_per_m2": 4.16, "asymmetry": 0.05}, "F4": {"Vzz_1e21_V_per_m2": 9.05, "asymmetry": 0.44}, "F5": {"Vzz_1e21_V_per_m2": 10.8, "asymmetry": 0.22}, "F6": {"Vzz_1e21_V_per_m2": 10.4, "asymmetry": 0.21}, "F7": {"Vzz_1e21_V_per_m2": 10.1, "asymmetry": 0.08}, "F8": {"Vzz_1e21_V_per_m2": 9.05, "asymmetry": 0.29}}}, "ground_state": {"method": "r²SCAN", "program": "dft", "energy_above_hull_meV_per_atom": 25, "magnetic_order": "antiferromagnetic"}, "notes_on_the_results": {"notes": ["The remaining notes are on the crystal's structure and ground state.", "The crystal's relaxation began in space group C2/m with 19 atoms in the primitive cell, and didn't keep that symmetry.", "Without a U, the gap in r²SCAN of a compound with moments on an open d shell can be several times too narrow."]}, "run_times": {"this_property": ["r²SCAN single point with electric field gradients (38 atoms, 96 k-points, spin-polarised): 2.2 min on 16 vCPUs (AMD EPYC)."]}}